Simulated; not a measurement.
{"formula": "YBiTe", "space_group": "P4/nmm", "property": "electric field gradients and quadrupole couplings", "method": {"name": "r²SCAN+rVV10", "program": "dft", "known_error": "In our tests on 74 crystals, 83 quadrupole couplings of various elements lay typically 10% from the measured ones, and within 25% four times in five, though small ones can be far off."}, "notes": ["The gradients are for atoms at rest. Vzz is the tensor's principal value of largest size. A coupling is the size of eQVzz/h, for the isotope's tabulated quadrupole moment Q (Stone, IAEA, INDC(NDS)-0833, 2021, and for Bi arXiv:2503.19488). The gradients are calculated with harder PAW data than usual, which can change the gradients at elements other than Bi by about a tenth.", "Spin–orbit coupling is left out, which can move the gradients at and beside Bi and Te. In our tests it moved some heavy elements' by next to nothing, and Bi's in Bi₂Se₃ by over half."], "caution": "Some of these results are doubtful; see the notes after them.", "values": {"sites": {"Y": {"Vzz_1e21_V_per_m2": -0.94, "asymmetry": 0.0}, "Bi": {"Vzz_1e21_V_per_m2": -88.2, "asymmetry": 0.0, "Vzz_axis": "along c", "isotope": "209Bi", "quadrupole_coupling_size_MHz": 900, "highest_NQR_line_MHz": 150}, "Te": {"Vzz_1e21_V_per_m2": -6.32, "asymmetry": 0.0}}}, "structure": {"origin_choice": 2, "cell": {"a": 4.36, "c": 9.325}, "sites": [["Y", "2c", 0.25, 0.25, 0.2846], ["Bi", "2a", 0.75, 0.25, 0], ["Te", "2c", 0.25, 0.25, 0.6248]], "relaxed_in": "r²SCAN+rVV10", "starting_structure": "a calculated one from the Alexandria database"}, "ground_state": {"method": "r²SCAN+rVV10", "program": "dft", "energy_above_hull_meV_per_atom": 0, "magnetic_order": "none"}, "notes_on_the_results": {"notes": ["By Löwdin's projections, Bi's p orbital along the axis of Vzz holds 1.42 electrons, and the two across it 0.98 each on average. These counts move charge from anions to cations, so they compare only between sites with like neighbours, and to about 0.03 electron. In our tests such counts followed large changes of a gradient, but not always those of about 10%.", "At Y and Te, a coarser mesh of k-points may change the gradient by up to a quarter, or by 0.04 × 10²¹ V/m² where it is small."]}, "run_times": {"this_property": ["r²SCAN+rVV10 single point with electric field gradients (6 atoms, 2,250 k-points, 800 eV cutoff): 24 s on 16 vCPUs (AMD EPYC).", "r²SCAN+rVV10 single point with electric field gradients (6 atoms, 1,152 k-points, 800 eV cutoff): 55 s on 4 vCPUs (AMD EPYC).", "r²SCAN+rVV10 single point (6 atoms, 486 k-points): 20 s on 4 vCPUs (AMD EPYC).", "Together these used 11 vCPU-minutes."]}}